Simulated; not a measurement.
{"formula": "MnP4", "space_group": "Cc", "property": "point defect", "of": {"defect": "P vacancy", "site": ["P", "4a", 0.2885, 0.0555, 0.5215]}, "method": {"name": "DD-RSH-CAM supercell at one k-point, with the atoms held where r²SCAN left them after a search in PBEsol, and corrected for its size", "program": "VASP 6.6.1, with our DFT code for the band gap and the permittivities, and pydefect 0.10.1 for the correction"}, "caution": "Some of these results are doubtful; see the notes after them.", "structure": {"cell": {"a": 5.096, "b": 10.503, "c": 10.859, "beta": 93.82}, "sites": [["Mn", "4a", 0, 0.1, 0], ["Mn", "4a", 0.2184, 0.2278, 0.2217], ["P", "4a", 0.0186, 0.1156, 0.7875], ["P", "4a", 0.0303, 0.4183, 0.7624], ["P", "4a", 0.1873, 0.4498, 0.9573], ["P", "4a", 0.1951, 0.2467, 0.4405], ["P", "4a", 0.2885, 0.0555, 0.5215], ["P", "4a", 0.3033, 0.2533, 0.021], ["P", "4a", 0.4135, 0.1199, 0.7113], ["P", "4a", 0.425, 0.4276, 0.6966]], "relaxed_in": "r²SCAN", "starting_structure": "a calculated one from the Materials Project"}, "values": {"stable_charges": null, "transition_levels": null}, "ground_state": {"method": "r²SCAN", "program": "our DFT code", "energy_above_hull_meV_per_atom": 0, "magnetic_order": "none"}, "notes_on_the_results": {"notes": ["Charges from +3 to −3 were calculated, in a supercell of 80 atoms whose images lie 10.2 Å apart. There, at one mean-value k-point, away from Γ, VASP relaxed 24 defect structures with PBEsol, and then, with r²SCAN, the best at each charge that the defect held. A relaxation stops, often at its first step in the second functional, once it is predicted to gain under 4 meV more in the first or 8 meV in the second, and that gain is counted. One that runs out of steps may have up to 50 meV left. The size correction (after Kumagai and Oba) uses a static permittivity of 20 to 23 by axis. Of three sites it is on the one that is lowest at a charge of +1, by 0.05 and 0.19 eV in PBEsol. Its other charges were started only there, and on another site its levels may differ. Of the eight sites that P has, only three were calculated.", "VASP then ran DD-RSH-CAM on five of the defect's structures and on the perfect cell, with the atoms held. Those are the states that were stable in r²SCAN or might become so, and the hybrid hasn't tested any other charge. The valence-band top is the perfect cell's highest level, moved by r²SCAN's step from its k-point to the true top, and the gap of 2.0 eV is DD-RSH-CAM's by our DFT code. DD-RSH-CAM's share of exact exchange falls from 100% at short range to 6% at long range, which is the inverse of the crystal's electronic permittivity, and is half way between at 0.3 Å. Where a band edge is made of d levels whose shell isn't full, DD-RSH-CAM's gap can be far too wide: by 1 to 3 eV in the monoxides from MnO to NiO (Liu et al., 2020, J. Phys.: Condens. Matter 32, 015502). In our tests it is 0.7 eV too wide in TiO₂, whose shell is empty, and in LiCoO₂, whose cobalt has no moment, it is 6.5 eV where HSE06 gives 4.2.", "Its levels in DD-RSH-CAM aren't settled, since not every run finished soundly.", "Counting from the valence-band top, the study from r²SCAN's energies, in HSE06's gap of 1.7 eV, has (0/−1) at 1.01 eV; (−1/−2) at 1.17 eV; (−2/−3) at 1.58 eV. That puts (0/−1) 0.71 eV, (−1/−2) 0.55 eV and (−2/−3) 0.14 eV below HSE06's conduction-band bottom.", "These further numbers aren't settled. By DD-RSH-CAM's own states, at +1, 0, −1 and −3, the charge is 0 throughout the gap. The energy of so spread an electron depends on the cell. At its one k-point, the perfect crystal's lowest empty level lies 0.00 eV above the conduction-band bottom, and the electron gains up to 0.11 eV by exchange with itself.", "Another form of this crystal is 1 meV per atom lower, so this one may be unstable to a distortion that this supercell can't hold.", "The remaining notes are on the crystal's structure and ground state.", "At its size, the gap in r²SCAN is typically 20 to 40% too narrow, by our tests, and can be under half the real one."], "on_the_method": {"known_error": "This sort of defect wasn't checked systematically, but donors' levels deeper than 0.1 eV were 0.4 eV from measured ones on average, and anion vacancies' 0.2 eV."}}, "run_times": {"this_property": ["Our DFT code, r²SCAN DFPT permittivity and Born charges with their ground state (20 atoms, 144 k-points, further k-points of its own for the field's response): 64 s on 16 vCPUs (AMD EPYC).", "Our DFT code, RPA@r²SCAN dielectric matrix at one q-point with its ground state (20 atoms, 3 k-points, 1,210 empty bands, 150 eV screening cutoff): 39 s on 16 vCPUs (AMD EPYC).", "Our DFT code, DD-RSH-CAM single point (20 atoms, 75 k-points): 7.3 min on 16 vCPUs (AMD EPYC).", "Our DFT code, DD-RSH-CAM's screened stand-in single point with band energies (20 atoms, 75 k-points, bands at 4 k-points): 8.7 min on 16 vCPUs (AMD EPYC).", "Our DFT code, r²SCAN single point (20 atoms, 40 k-points): 15 s on 4 vCPUs (Intel Xeon 6975P-C).", "Our DFT code, HSE06 single point with band energies (20 atoms, 75 k-points, bands at 4 k-points): 14 min on 16 vCPUs (Intel Xeon).", "Our DFT code, r²SCAN single point with band energies (20 atoms, 75 k-points, bands at 4 k-points): 18 s on 4 vCPUs (Intel Xeon 6975P-C).", "Our DFT code, r²SCAN DFPT Γ-point phonons, permittivity and Born charges with their ground state (20 atoms, 144 k-points, further k-points of its own for the field's response): 8 s on one H100 GPU.", "pydefect, finite-size charge corrections, 30 runs: 2 to 4 s each on 4 vCPUs (AMD EPYC), summing to 90 s.", "Its runs, timed or not, include those on the perfect crystal, and the semilocal search for the defect's structures."]}}